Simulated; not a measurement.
{"formula": "KLiMnO2", "space_group": "C2/m", "property": "magnetic ground state among collinear orders", "method": {"name": "r²SCAN+U (U = 1.7 eV on Mn)", "program": "dft", "known_error": "On oxides and halides with a U in our tests, it told rightly whether a magnet has a net moment or is an antiferromagnet in 158 of 184, missed measured ordered moments by 0.3 μB on average, and gave an order to 10 of 11 that really have none. Its competing phases and elements may have used one too. Put on one zero, their energies agreed within 0.13 meV per atom in nine of ten, but about one magnetic run in fifty ended in another state."}, "notes": ["The moments are spins alone, and a site's is that within a sphere whose radius is about 0.4 of its atom's shortest bond.", "In our tests on oxides of divalent Mn or Ni, the gap in r²SCAN with a U was mostly too narrow, by up to 1.8 eV."], "caution": "Some of these results are doubtful; see the notes after them.", "values": {"magnetic_order": "antiferromagnetic", "kind_of_order_is_decided_in_this_method": true, "net_moment_μB_per_formula_unit": 0.0, "site_moments_μB": {"Mn": [3.9, -3.9]}, "list_of_orders": [{"order": "the ground state's order (spins opposed in all of the Mn–Mn pairs at 2.80 Å, all at 3.42 Å, half at 5.11 Å, half at 5.76 Å and all at 5.81 Å)", "energy_meV_per_magnetic_atom": -119}, {"order": "spins opposed in all of the Mn–Mn pairs at 2.80 Å, all at 3.42 Å, half at 5.11 Å, half at 5.76 Å and none at 5.81 Å", "energy_meV_per_magnetic_atom": -118}, {"order": "spins opposed in all of the Mn–Mn pairs at 2.80 Å, none at 3.42 Å, none at 5.11 Å, all at 5.76 Å and all at 5.81 Å", "energy_meV_per_magnetic_atom": -64}, {"order": "spins opposed in all of the Mn–Mn pairs at 2.80 Å, none at 3.42 Å, all at 5.11 Å, none at 5.76 Å and all at 5.81 Å", "energy_meV_per_magnetic_atom": -64}, {"order": "parallel spins", "energy_meV_per_magnetic_atom": 0}]}, "structure": {"cell": {"a": 11.075, "b": 3.377, "c": 8.339, "beta": 120.73}, "sites": [["K", "4i", 0.1586, 0, 0.1313], ["Li", "4i", 0.3375, 0, 0.5547], ["Mn", "4i", 0.0447, 0, 0.6832], ["O", "4i", 0.1626, 0, 0.5586], ["O", "4i", 0.4685, 0, 0.1935]], "relaxed_in": "r²SCAN+U (U = 1.7 eV on Mn)", "starting_structure": "a calculated one from the Materials Project"}, "ground_state": {"method": "r²SCAN+U", "program": "dft", "energy_above_hull_meV_per_atom": 0}, "notes_on_the_results": {"notes": ["By their coarse meshes of k-points, the list's energies can be several meV off.", "Learned potentials relaxed some other structures of this formula and put them higher, and DFT didn't calculate them, so one may still be lower.", "Spins are opposed in all of the Mn–Mn pairs at 2.69 Å and in all at 3.38 Å.", "This is the lowest state found from 12 collinear starts. The list's distances and energies, per Mn, are from rougher runs with fewer k-points, on the structure relaxed from parallel spins. With the two compared states relaxed and with the full k-points, this state lies 136 meV per Mn below parallel spins. The list leaves out further states, from −64 up."]}}